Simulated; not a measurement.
{"fragment": "CHCCCHCCHO", "formula": "C6H3O", "face": "Ir(100)", "about": "Part of a network of reactions for the thermal atomic layer deposition of Ir on itself. The slab was cut from the crystal at rev-vdW-DF2's lattice (a = 3.859 Å), and is 7.7 Å thick, with its lowest 60% of atoms held. In rev-vdW-DF2 its surface energy is 22% above that of the lowest face that was tried, (111). In rev-vdW-DF2's tests of this slab with Cl, CO and an adatom, a finer k-mesh than the energies' moved an energy of adsorption by up to 0.009 eV (0.5%), a wider cell (where the site was the same) by 0.02 eV (0.9%), and more held layers by 0.06 eV (3.3%), where the percentages are of those energies' mean size. This face is as it was cut. A real clean Ir(100) takes on a denser, nearly hexagonal top layer, which many adsorbates undo, and which wasn't calculated.", "method": "Plane-wave PAW DFT. rev-vdW-DF2 made the structures and vibrations, from starts that learned potentials proposed, and r²SCAN+rVV10, optB88-vdW and RPBE are single points on those structures. optB88-vdW is close kin to rev-vdW-DF2, so their agreement shows little, and RPBE has no dispersion, so it binds large fragments too weakly. A star marks what is adsorbed. Each fragment is alone in its cell on a clean face, where a film that grows is crowded and rough. Energies are electronic, with no zero-point energy unless they say so. The slab is Ir80, with its lowest 48 atoms held, in a cell of 1.19 nm² by 25 Å, with a dipole correction. Its k-mesh is 2×2 shifted for structures and 3×3 shifted for energies, which are extrapolated from a Gaussian smearing of 0.2 eV. Each energy had a search for lower electronic states. rev-vdW-DF2's also tested for a magnet, and the other methods have spin only where it found one. Free molecules and solids were relaxed in rev-vdW-DF2 too, in cells and meshes of their own, and each method has one cutoff for them and the slab. Atoms count as bonded within 1.22 times the sum of their covalent radii plus 0.1 Å, and hollows of different stacking aren't told apart. Wavenumbers are with the slab held still, so by the reduced mass the stretch of a bond to one of its atoms is too low, by up to about half where that atom is much the lighter.", "search": "The learned potential PET-MAD relaxed 112 starts, which were made by docking it at random sites. It then tried 96 changes to the lowest. Another learned potential relaxed 144 more starts. DFT relaxed 4 of the proposed structures.", "known_errors": ["Against 9 binding energies of H, O and small molecules on Ru, Rh and Ir, derived from measurements, the mean absolute error was 0.33 eV (29% of the mean size) in rev-vdW-DF2, 0.49 (43%) in r²SCAN+rVV10, 0.33 (29%) in optB88-vdW and 0.29 (25%) in RPBE. In rev-vdW-DF2, all of them were too strong. RPBE's error is mostly that of NH₃ and two alkanes, which it binds too weakly or not at all. In rev-vdW-DF2, 7 differences between them of over 0.2 eV (0.61 on average) were 25% off, and 100% had the right sign. So rev-vdW-DF2 missed our pass mark (0.2 eV and 25%, with differences under 50% off and 85% right in sign). Trends between faces are barely tested. No measured case had a halogen, a precursor or a large ligand, or was on Mo or a compound.", "A random 75 early fragments were searched again, about three times as hard and from another seed. In rev-vdW-DF2 that found a state over 0.1 eV lower (3% of a mean formation energy) in 6 of them, by at most 0.8 eV. The larger ones among them had had about 50 to 65 starts on PET-MAD, where later ones have 112."], "first_starts_that_became_something_else_on_PET-MAD": {"CCCCHCCHO* + H*": 6, "CHCCCHCCO* + H*": 3, "cyclo[CCCHCCH(O)CH]*": 2, "CHCC(CHC)CHO*": 1, "others": 4}, "formation_energy_eV": {"reaction": "6 CH4(g) + H2O(g) → CHCCCHCCHO* + 11.5 H2(g)", "rev-vdW-DF2": 5.74, "r²SCAN+rVV10": 6.17, "optB88-vdW": 5.93, "RPBE": 8.33, "range": "2.59 eV, 40% of their mean size (0.43 eV without RPBE)", "signs": "agree"}, "in_rev-vdW-DF2": {"bonded": "C to 2 Ir (×4); C to 1 Ir (×2); O to 2 Ir", "bonds_to_the_slab_Å": {"C1–Ir(s)": [2.1, 2.1], "C3–Ir(s)": [2.15, 2.25], "C4–Ir(s)": [2.05, 2.2], "C5–Ir(s)": [2.43], "C7–Ir(s)": [2.04, 2.15], "C8–Ir(s)": [2.48], "O10–Ir(s)": [2.16, 2.17]}, "own_bonds_Å": {"C1–C3": 1.41, "C3–C4": 1.36, "C4–C5": 1.43, "C5–C7": 1.44, "C7–C8": 1.44, "C8–O10": 1.35}, "bader_charge_e": -1.02, "bader_charges_e": {"C1": -0.16, "C3": -0.25, "C4": -0.18, "C5": -0.01, "C7": -0.2, "C8": 0.52, "O10": -1.0}, "work_function_eV": {"clean": 5.81, "with_it": 4.92}, "d_band_centre_of_the_bonded_atoms_when_clean_eV": -2.02, "largest_move_of_a_slab_atom_Å": 0.17, "wavenumbers_cm-1": "157 230 252 264 296 357 384 388 395 413 426 502 545 570 632 735 793 821 831 1033 1095 1131 1151 1204 1320 1357 1629 3014 3028 3036", "poses_and_their_eV_above_it_on_the_structures_mesh": [["C to 2 Ir (×4); C to 1 Ir (×2); O to 2 Ir", 0.0], ["C to 2 Ir (×4); C to 1 Ir; O to 2 Ir", 0.23], ["C to 2 Ir (×4); C to 1 Ir (×2); O to 1 Ir", 0.44]], "structure_Å": "C1 0.00 0.00 1.57; H2 -0.02 -0.55 2.52; C3 0.06 1.41 1.50; C4 -0.09 2.75 1.63; C5 0.49 3.99 2.07; H6 1.21 3.99 2.89; C7 -0.11 5.21 1.57; C8 0.51 6.44 1.95; H9 1.25 6.49 2.76; O10 -0.01 7.65 1.63; Ir(s) -1.39 -0.41 0.05; Ir(s) 1.37 -0.43 0.04; Ir(s) -1.43 2.38 0.12; Ir(s) 1.41 2.30 0.09; Ir(s) 1.46 5.07 0.12; Ir(s) -1.47 5.08 0.05; Ir(s) -1.48 7.78 0.05; Ir(s) 1.47 7.81 0.06"}, "run_times": ["a search for a fragment's poses with the learned potential PET-MAD (90 atoms): 672 s on 16 vCPUs (AMD EPYC).", "relaxations with a learned potential, and not DFT (90 atoms): 35 s on one shared H100.", "rev-vdW-DF2 relaxation of a slab, 5 runs (80 to 90 atoms): 58 to 350 s each on 16 vCPUs (AMD EPYC, Intel Xeon).", "rev-vdW-DF2 single point on a slab, with a search for lower electronic states, 3 runs (80 to 90 atoms): 29 to 641 s each on 16 vCPUs (AMD EPYC).", "r²SCAN+rVV10 single point on a slab, with a search for lower electronic states, 2 runs (80 to 90 atoms): 193 to 551 s each on 16 vCPUs (AMD EPYC, Intel Xeon).", "optB88-vdW single point on a slab, with a search for lower electronic states, 2 runs (80 to 90 atoms): 49 to 79 s each on 16 vCPUs (AMD EPYC).", "RPBE single point on a slab, with a search for lower electronic states, 2 runs (80 to 90 atoms): 56 to 90 s each on 16 vCPUs (AMD EPYC).", "rev-vdW-DF2 force constants of an adsorbate by finite differences in the DFT code, 2 runs (90 atoms): 1,450 to 1,519 s each on 16 vCPUs (Intel Xeon)."]}